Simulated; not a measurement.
{"formula": "Ba3MnSn2O9", "space_group": "P-3m1", "property": "phonon spectrum", "method": {"name": "harmonic phonons by finite displacements in r²SCAN+U", "program": "The DFT code for the forces and phonopy 4.13 for the interpolation, with our own scripts for the force constants and sums", "known_error": "In our tests of r²SCAN on magnetic insulators, mostly with a U, the highest optical frequency at Γ, without any longitudinal shift, was typically 1% from the measured one and at worst 35% (17 crystals), and the entropy, which lacks the spins' part, up to 22% too low (4)."}, "notes": ["The force constants are from frozen waves at 6 distinct wavevectors, on a superlattice that is at least 11 Å across.", "Its magnetic state has less symmetry than its space group, as has any distortion that comes with it, which can split modes, and where it makes two kinds of one named point, the softer is listed.", "The LO–TO splitting is from Born charges and ε∞ found by perturbation theory with PBEsol+U, on the crystal as relaxed in PBEsol+U, with a U of 3.9 eV on Mn, so the longitudinal modes and the highest frequency are less sure than the rest.", "The optical frequencies at Γ are without the shift of the longitudinal modes.", "The sums over the modes are given whether or not the crystal survives to each temperature, and leave out anharmonicity, thermal expansion and the spins' part.", "An instability between the calculated wavevectors could be missed, as could a weak one to a uniform strain.", "The Debye temperature is that of a Debye spectrum with the same mean frequency, and can lie far from the usual one, which rests on the sound waves.", "The dispersion's lines are in the reciprocal axes of the conventional cell, and run from Γ up to the wave that doubles the primitive cell. A point with * is interpolated, which is least sure for the lowest branches, and can make a real mode imaginary. At ζ = 0 the longitudinal modes have their shift for that direction. The moments make some equivalent directions unlike. Each line is only one of those, and its indices don't say which.", "The values leave out spin–orbit coupling.", "The remaining notes are on the crystal's structure and ground state.", "In our tests on oxides, the gap in r²SCAN with a U missed measured ones by 0.5 eV on average, and was about as often too wide as too narrow.", "r²SCAN+U can choose the wrong magnetic order, or give one to a crystal that really has none."], "structure": {"cell": {"a": 5.736, "c": 7.024}, "sites": [["Ba", "1a", 0, 0, 0], ["Ba", "2d", "1/3", "2/3", 0.337], ["Mn", "1b", 0, 0, 0.5], ["Sn", "2d", "1/3", "2/3", 0.8272], ["O", "3e", 0.5, 0, 0], ["O", "6i", 0.1606, 0.8394, 0.6597]], "relaxed_in": "r²SCAN+U (U = 1.7 eV on Mn)", "starting_structure": "a calculated one from the Alexandria database"}, "values": {"has_imaginary_modes": false, "highest_frequency_cm-1": 757, "optical_frequencies_at_gamma_cm-1": [111, 116, 116, 119, 120, 120, 151, 151, 153, 170, 179, 180, 182, 185, 185, 238, 238, 250, 252, 252, 252, 260, 262, 262, 313, 321, 322, 345, 345, 355, 355, 394, 404, 427, 427, 499, 499, 547, 593, 593, 693, 751], "highest_longitudinal_frequency_at_gamma_cm-1": 756, "frequencies_at_zone_boundary_cm-1": {"A": [76, 76, 82, 82, 115, 121, 129, 129, 132, 134, 136, 136, 160, 168, 168, 179, 179, 188, 221, 250, 251, 251, 254, 254, 290, 291, 304, 304, 305, 342, 342, 362, 362, 363, 411, 422, 465, 465, 465, 466, 594, 594, 671, 685, 757], "M": [92, 96, 98, 105, 107, 112, 113, 118, 123, 162, 165, 174, 185, 188, 202, 204, 212, 222, 240, 246, 246, 252, 256, 266, 291, 292, 299, 301, 312, 317, 334, 360, 362, 412, 415, 431, 439, 458, 470, 547, 559, 594, 668, 709, 728], "L": [100, 102, 105, 107, 109, 110, 115, 120, 147, 149, 153, 179, 184, 191, 200, 204, 215, 220, 231, 249, 253, 254, 264, 275, 282, 284, 291, 299, 302, 332, 336, 341, 344, 408, 420, 428, 440, 446, 502, 550, 568, 593, 646, 702, 733]}, "dispersion_cm-1": {"(ζ, 0, 0)": {"ζ = 0": [0, 0, 0, 111, 116, 116, 119, 120, 120, 151, 153, 155, 170, 179, 180, 182, 185, 186, 238, 250, 251, 252, 252, 260, 261, 262, 303, 313, 321, 341, 345, 355, 355, 394, 394, 404, 427, 462, 499, 499, 547, 593, 671, 693, 751], "ζ = 1/4*": [58, 61, 100, 104, 112, 113, 118, 118, 120, 154, 155, 167, 167, 188, 193, 199, 203, 216, 228, 237, 245, 254, 258, 260, 276, 280, 303, 307, 310, 334, 345, 357, 364, 400, 406, 417, 436, 463, 491, 503, 556, 594, 676, 695, 742], "ζ = 1/2": [92, 96, 98, 105, 107, 112, 113, 118, 123, 162, 165, 174, 185, 188, 202, 204, 212, 222, 240, 246, 246, 252, 256, 266, 291, 292, 299, 301, 312, 317, 334, 360, 362, 412, 415, 431, 439, 458, 470, 547, 559, 594, 668, 709, 728]}, "(ζ, ζ, 0)": {"ζ = 0": [0, 0, 0, 111, 116, 116, 119, 120, 120, 151, 153, 155, 170, 179, 180, 182, 185, 186, 238, 250, 251, 252, 252, 260, 261, 262, 303, 313, 321, 341, 345, 355, 355, 394, 394, 404, 427, 462, 499, 499, 547, 593, 671, 693, 751], "ζ = 1/3*": [95, 97, 104, 104, 105, 105, 122, 122, 122, 165, 166, 166, 188, 194, 194, 221, 229, 229, 234, 238, 238, 264, 274, 274, 294, 294, 300, 300, 301, 317, 346, 347, 348, 415, 424, 425, 426, 474, 474, 559, 559, 588, 663, 718, 718], "ζ = 1/2": [92, 96, 98, 105, 107, 112, 113, 118, 123, 162, 165, 174, 185, 188, 202, 204, 212, 222, 240, 246, 246, 252, 256, 266, 291, 292, 299, 301, 312, 317, 334, 360, 362, 412, 415, 431, 439, 458, 470, 547, 559, 594, 668, 709, 728]}, "(0, 0, ζ)": {"ζ = 0": [0, 0, 0, 112, 116, 116, 119, 120, 120, 151, 151, 160, 170, 179, 180, 182, 185, 185, 238, 239, 251, 252, 252, 260, 261, 262, 287, 321, 322, 345, 345, 355, 355, 382, 394, 405, 427, 427, 499, 499, 593, 593, 647, 693, 756], "ζ = 1/4*": [44, 44, 76, 103, 103, 114, 126, 126, 126, 146, 152, 153, 157, 157, 157, 189, 189, 206, 224, 244, 245, 253, 254, 256, 272, 273, 299, 318, 319, 340, 340, 360, 360, 372, 397, 419, 438, 438, 490, 490, 594, 594, 657, 691, 757], "ζ = 1/2": [76, 76, 82, 82, 115, 121, 129, 129, 132, 134, 136, 136, 160, 168, 168, 179, 179, 188, 221, 250, 251, 251, 254, 254, 290, 291, 304, 304, 305, 342, 342, 362, 362, 363, 411, 422, 465, 465, 465, 466, 594, 594, 671, 685, 757]}}, "density_of_states": {"bin_width_cm-1": 40, "percent_of_modes": [0, 1, 14, 8, 11, 9, 11, 10, 8, 2, 7, 4, 2, 2, 4, 0, 2, 2, 2]}, "mean_frequency_cm-1": 298, "mean_frequency_by_element_cm-1": {"Ba": 120, "Mn": 296, "Sn": 215, "O": 375}, "debye_temperature_of_the_mean_frequency_K": 571, "widest_gap_cm-1": 52, "branch_groups": [{"branches": 42, "range_cm-1": [0, 594], "kinetic_energy_percent": {"O": 57, "Ba": 21, "Sn": 14}}, {"branches": 3, "range_cm-1": [646, 757], "kinetic_energy_percent": {"O": 96}}], "zero_point_energy_meV_per_atom": 55.4, "vibrational_free_energy_meV_per_atom": {"50 K": 55, "100 K": 53, "200 K": 43, "298 K": 24, "600 K": -74, "1000 K": -259}, "vibrational_entropy_J_per_K_mol_atoms": {"50 K": 1.3, "100 K": 5.6, "200 K": 14.9, "298 K": 22.5, "600 K": 38.2, "1000 K": 50.5}, "isochoric_heat_capacity_J_per_K_mol_atoms": {"50 K": 3.3, "100 K": 9.6, "200 K": 17.2, "298 K": 20.6, "600 K": 23.6, "1000 K": 24.5}, "isochoric_specific_heat_at_298_K_J_per_g_K": 0.364, "mean_on_site_force_constant_N_per_m": {"Ba": 130, "Mn": 315, "Sn": 388, "O": 158}, "rms_displacement_along_one_axis_at_298_K_Å": {"Ba": 0.068, "Mn": 0.054, "Sn": 0.05, "O": 0.081}, "rms_displacement_along_one_axis_at_0_K_Å": {"Ba": 0.033, "Mn": 0.035, "Sn": 0.028, "O": 0.058}, "rms_displacement_by_axis_at_298_K_Å": {"Ba": {"c": 0.068, "perpendicular to c": 0.068}, "Mn": {"c": 0.054, "perpendicular to c": 0.053}, "Sn": {"c": 0.05, "perpendicular to c": 0.05}, "O": {"c": 0.081, "perpendicular to c": 0.081}}}, "ground_state": {"method": "r²SCAN+U", "program": "dft", "energy_above_hull_meV_per_atom": 49, "magnetic_order": "antiferromagnetic"}, "notes_on_the_results": {"notes": ["The zone's boundary is listed only where a wave doubles the cell. The softest mode there has 64% of its kinetic energy on Ba and 27% on Sn, and moves the atoms mostly perpendicular to c. Ba moves furthest.", "The forces are those of its calculated antiferromagnetic order at 0 K."]}, "run_times": {"this_property": ["r²SCAN+U single point, 132 runs (spin-polarised): from 22 s (30 atoms, 64 k-points) to 71 s (60 atoms, 32 k-points) on 16 vCPUs (AMD EPYC), summing to 93 min.", "PBEsol+U single point (30 atoms, 24 k-points, spin-polarised): 25 s on 4 vCPUs (AMD EPYC).", "PBEsol+U single point, 2 runs (30 atoms, spin-polarised): 28 s (128 k-points) and 30 s (96 k-points) on 16 vCPUs (AMD EPYC).", "PBEsol+U relaxation (30 atoms, 48 k-points, spin-polarised, 5 steps): 19 s on 16 vCPUs (AMD EPYC).", "PBEsol+U single point with band energies, 3 runs (30 atoms, 96 k-points, spin-polarised): from 28 s (bands at 35 k-points) to 49 s (bands at 118 k-points) on 16 vCPUs (AMD EPYC), summing to 2.0 min.", "PBEsol+U DFPT permittivity and Born charges with their ground state (30 atoms, 72 k-points, further k-points of its own for the field's response, spin-polarised): 2.9 min on 16 vCPUs (AMD EPYC).", "phonopy, phonon spectrum and thermal properties from given force constants (15 atoms): 6 s on 4 vCPUs (AMD EPYC).", "phonopy, phonon density of states from given force constants (15 atoms): 4 s on 4 vCPUs (AMD EPYC).", "phonopy, phonon dispersion from given force constants (15 atoms): 2 s on 4 vCPUs (AMD EPYC).", "Together these used 27 vCPU-hours."]}}